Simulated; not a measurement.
{"formula": "Sr3Cr2O8", "space_group": "R-3m", "property": "relaxed structure and ground state", "method": {"name": "PBEsol", "program": "dft", "in_general": "The crystal is relaxed with density functional theory in a plane-wave PAW code, using PBEsol, a GGA functional, with spin. DFT starts from a learned potential's guess (PET-MAD or PET-OMat) where that lies near the starting structure, and from the starting structure too where the guess goes far. A few collinear magnetic orders are tried wherever a moment survives, and the relaxation keeps the starting symmetry unless such an order lowers it. All this is at 0 K, for perfectly ordered crystals, without zero-point energy, spin–orbit coupling, a Hubbard U or long-range dispersion forces.", "caveats": ["The ground state's runs didn't search the filling of the open d or f shell, so a state of lower energy, perhaps with a gap, may have been missed."]}, "caution": "Some of these results are doubtful; see the notes after them.", "structure": {"cell": {"a": 5.513, "c": 20.074}, "sites": [["Sr", "3a", 0, 0, 0], ["Sr", "6c", 0, 0, 0.2032], ["Cr", "6c", 0, 0, 0.406], ["O", "6c", 0, 0, 0.3225], ["O", "18h", 0.1665, 0.8335, 0.1019]], "relaxed_in": "PBEsol", "starting_structure": "a measured one from the Crystallography Open Database", "before_relaxation": {"space_group": "R-3m", "cell": {"a": 5.562, "c": 20.221}, "sites": [["Sr", "3a", 0, 0, 0], ["Sr", "6c", 0, 0, 0.203], ["Cr", "6c", 0, 0, 0.405], ["O", "6c", 0, 0, 0.323], ["O", "18h", 0.164, 0.836, 0.103]]}}, "values": {"volume_Å3_per_atom": 13.55, "density_g_per_cm3": 4.67, "formation_energy_eV_per_atom": -2.556, "band_gap_eV": 0.0, "magnetic_order": "ferromagnetic", "net_spin_moment_μB_per_formula_unit": 2.0, "largest_atomic_spin_moment_μB": 0.71}, "measured": ["Measured at an unlisted temperature: a = 5.562 Å and c = 20.221 Å (Cuno and Müller-Buschbaum, Zeitschrift für anorganische und allgemeine Chemie, 1989; COD 2002131). The relaxed volume is 2.5% smaller. In the measured cell, the relaxed fractional coordinates put every atom within 0.04 Å of its measured place."], "notes_on_the_results": {"notes": ["Relaxed Sr₃Cr₂O₈: space group R-3m, 13 atoms in the primitive cell, 13.55 Å³ per atom, 4.67 g/cm³", "Neighbours: Sr1 has 12 O (6 at 2.59 and 6 at 3.19 Å) [distorted SrO₁₂ icosahedron]. Sr2 has 10 O (1 at 2.39, 3 at 2.58 and 6 at 2.81 Å). Cr has 4 O (1 at 1.68 and 3 at 1.70 Å) [CrO₄ tetrahedron]. O1 has 1 Cr at 1.68 Å and 4 Sr (1 at 2.39 and 3 at 3.19 Å). O2 has 1 Cr at 1.70 Å and 4 Sr (1 at 2.58, 1 at 2.59 and 2 at 2.81 Å). The shortest Sr–Cr distance is 3.39 Å, Sr–Sr 3.50 Å and Cr–Cr 3.77 Å.", "Formation energy: −2.556 eV per atom, from fcc Sr (space group Fm-3m), bcc Cr (space group Im-3m) and O₂ molecules.", "Magnetism: ferromagnetic, with a net moment of 2.00 μB per formula unit (μ₀M = 0.132 T). The moments within atomic spheres, whose radii are about 0.4 of each atom's shortest bond and so grow with it, are Cr 0.71 μB.", "This is the lowest state found from 18 collinear starts. On the structure relaxed from parallel spins, rougher runs with fewer k-points give the states these energies in meV per Cr, by the share of Cr–Cr pairs that are opposed: parallel, 0; none at 3.77 Å and all at 4.32 Å, +8.4; all at 3.77 Å and none at 4.32 Å, +8.5; all at 3.77 Å and all at 4.32 Å, +11.8. With the full k-points, and relaxed only where that promised a gain, the best other state lies 8.3 meV per Cr higher. The list leaves out further states, from +18.9 up.", "The Cr ions lie on a symmetry axis with their d level partly filled. Uniform strains that split it led to no clearly lower state, but no run started from a Jahn–Teller distortion that alternates from ion to ion. So PBEsol could have missed a gap that needs such a distortion, or an order of the orbitals or charges.", "Band gap (PBEsol): none, so it is a metal. The density of states at the Fermi level, averaged over about 0.1 eV, is 0.71 per eV per atom. Its spin polarisation is 100%, in favour of the majority spin. It is a half-metal: the minority spin has a gap of 3.42 eV, with the Fermi level 2.82 eV above the gap's lower edge."]}, "run_times": {"this_calculation": ["PBEsol single point, 16 runs: from 5 s (13 atoms, 4×4×4 k-mesh, spin-polarised) to 34 s (13 atoms, 108 k-points, spin-polarised, light settings) on 4 vCPUs, summing to 3.9 min.", "PBEsol single point, 9 runs (spin-polarised): from 6 s (13 atoms, 675 k-points) to 43 s (26 atoms, 392 k-points) on 16 vCPUs, summing to 2.3 min.", "PBEsol relaxation, 3 runs (13 atoms, spin-polarised): from 37 s (245 k-points, 8 steps) to 2.7 min (240 k-points, 11 steps) on 16 vCPUs, summing to 4.7 min.", "PBEsol single point with band energies, 3 runs (13 atoms, 784 k-points, spin-polarised): from 8 s (bands at 11 k-points) to 30 s (bands at 154 k-points) on 16 vCPUs, summing to 64 s.", "Together these used 2.4 vCPU-hours."]}}